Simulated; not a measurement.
{"formula": "Ba4Cu3Ge20", "space_group": "Pm-3n", "property": "sound speeds, the Debye temperature, and rough estimates of the thermal conductivity", "method": {"name": "Christoffel's equation for sound, starting from the crystal as relaxed in revTPSS", "program": "VASP 6.6.1", "in_general": "The elastic constants, from strained cells in the ground state's own method, give the speeds and the Debye temperature. Cahill's model gives the conductivity of a glass, and Slack's formula a rough one for the crystal, with no scattering calculated and the anharmonicity guessed from Poisson's ratio. In our test on 51 measured crystals, with r²SCAN's elastic constants, Slack's was typically off by a factor of 2.6, either way. The ground state's own program gives the stresses. Our own scripts fit the elastic constants to them, and apply the published formulas."}, "structure": {"cell": {"a": 10.629}, "sites": [["Ba", "2a", 0, 0, 0], ["Ba", "6c", 0.25, 0, 0.5], ["Cu", "6d", 0.25, 0.5, 0], ["Ge", "16i", 0.183, 0.183, 0.183], ["Ge", "24k", 0, 0.1197, 0.3173]], "relaxed_in": "revTPSS", "starting_structure": "a measured one from the Crystallography Open Database"}, "values": {"longitudinal_sound_speed_of_a_polycrystal_in_km/s": null, "shear_sound_speed_of_a_polycrystal_in_km/s": null, "Debye_mean_of_the_sound_speeds_in_km/s": null, "highest_sound_speed_in_any_direction_in_km/s": null, "lowest_sound_speed_in_any_direction_in_km/s": null, "acoustic_impedance_of_a_polycrystal_in_MRayl": null, "Debye_temperature_from_the_elastic_constants_in_K": null, "least_lattice_thermal_conductivity_at_300_K_by_Cahill's_model_in_W/(m_K)": null, "lattice_thermal_conductivity_at_300_K_by_Slack's_formula_in_W/(m_K)": null}, "notes_on_the_results": {"notes": ["Sound, from the elastic constants by VASP's revTPSS: not settled, since a strained cell's calculation failed."]}, "run_times": {"this_calculation": ["The learned potential PET-OMat, finite-difference Hessian to precondition DFT's relaxation (54 atoms): 18 s on 4 vCPUs (AMD EPYC).", "VASP, revTPSS relaxation in a fixed cell for the elastic constants, unfinished (54 atoms, 6×6×6 k-mesh): 10 h on 32 vCPUs (AMD EPYC).", "Together these used 320 vCPU-hours."]}}